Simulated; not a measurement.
{"formula": "Cd4TeSe3", "space_group": "P-43m", "property": "point defect", "of": {"defect": "Se on Te's site"}, "method": {"name": "r²SCAN+rVV10 supercell at one k-point, searched from several starting structures in PBEsol, corrected for its size, and set against HSE06's band edges, with the energies of the states that are stable or nearly so from a larger supercell of 96 atoms", "program": "VASP 6.6.1, with our DFT code for the band edges and the permittivity, and pydefect 0.10.1 for the correction", "known_error": "This sort of defect wasn't checked systematically, but donors' levels deeper than 0.1 eV were 0.4 eV from measured ones on average, and anion vacancies' 0.6 eV; formation energies were 0.5 eV off for Schottky and Frenkel pairs, nearly all in halides, and a like calculation of neutral oxygen vacancies was 0.8 eV off; those tests had no larger supercell."}, "notes": ["Charges from +2 to −2 were calculated, in a supercell of 48 atoms whose images lie 10.7 Å apart. There, at one mean-value k-point, away from Γ, VASP relaxed 15 defect structures with PBEsol, and then, with r²SCAN+rVV10, the best at each charge that the defect held. A relaxation stops, often at its first step in the second functional, once it is predicted to gain under 4 meV more in the first or 8 meV in the second, and that gain is counted. One that runs out of steps may have up to 50 meV left. The size correction (after Kumagai and Oba) uses a static permittivity of 10.2.", "An electron that might trap itself beside it wasn't sought. Only the nearest neighbours are listed, so longer bonds may be left out.", "The remaining notes are on the crystal's structure and ground state.", "Without spin–orbit coupling, a narrow gap in r²SCAN+rVV10 of a compound of Sb, Te, Hg or Tl can be too wide as well as too narrow.", "With spin–orbit coupling a gap in r²SCAN+rVV10 is usually too narrow, so it needn't be nearer the real one than the gap without."], "caution": "Some of these results are doubtful; see the notes after them.", "values": {"host_band_gap_eV": 1.4, "stable_charges": [0], "transition_levels": [], "formation_energy_with_fermi_level_at_valence_band_top_eV": {"0": -0.07}, "formation_energy_with_fermi_level_in_mid_gap_eV": -0.07, "growth_for_these_energies": {"favours_the_defect": "most", "chemical_potentials_from_elements_at_0_K_eV": {"Se": -0.42, "Te": 0.0}, "in_equilibrium_with": ["the phases into which the crystal would decompose, in its place", "solid CdSe from the Materials Project"]}}, "structure": {"cell": {"a": 6.206}, "sites": [["Cd", "4e", 0.2589, 0.2589, 0.2589], ["Te", "1a", 0, 0, 0], ["Se", "3c", 0, 0.5, 0.5]], "relaxed_in": "r²SCAN+rVV10", "starting_structure": "an ordered model of a disordered alloy, made by putting other elements into a structure from the Materials Project or the Crystallography Open Database and relaxing it with the learned potential PET-OMat"}, "ground_state": {"method": "r²SCAN+rVV10", "program": "our DFT code", "energy_above_hull_meV_per_atom": 11, "magnetic_order": "none"}, "notes_on_the_results": {"notes": ["Aligned by the mean electrostatic potential, HSE06's valence-band top lies 0.25 eV below r²SCAN+rVV10's, and its conduction-band bottom 0.23 eV above r²SCAN+rVV10's, whose gap is 0.92 eV with the supercell's settings. These values leave out spin–orbit coupling, which narrows the ground state's gap by 0.16 eV. Unless it is said below, a deep level stays put while those edges move, so its depth changes by that edge's shift.", "With r²SCAN+rVV10, VASP also relaxed the states that are stable or nearly so in a larger supercell, of 96 atoms whose images lie 15.2 Å apart, and corrected them likewise. That changed their energies by 0.00 eV at 0. The results include those changes, while the structures and any other state's energy are the first cell's. Counting from the valence-band top, the first cell alone gave no level in the gap.", "The defect is neutral at every Fermi level, with no level in the gap.", "At a charge of 0, it has 4 Cd at 2.65 Å, where Te had 4 Cd at 2.78 Å.", "These energies put the crystal 11 meV per atom above its competing phases of other formulas, which is within the functional's error, so it is taken as level with them, which narrows the chemical potentials' range or fixes them.", "At a charge of +2 at least one starting structure didn't settle, or rearranged the whole cell, and is left out.", "With the Fermi level at the valence-band top, the formation energy is 1.17 eV at a charge of +2, 2.86 eV at −1 and 6.00 eV at −2. By these runs those charges are never stable, and in a larger cell the defect may not keep them.", "When neutral it costs about nothing, so it mixes freely with the host.", "Another form of this crystal is 3 meV per atom lower, so this one may be unstable to a distortion that this supercell can't hold."]}, "run_times": {"this_property": ["Our DFT code, r²SCAN single point, 2 runs (8 atoms): 8 s (54 k-points) and 12 s (256 k-points) on 4 vCPUs (AMD EPYC).", "Our DFT code, r²SCAN single point with band energies, 3 runs (8 atoms, 5×5×5 k-mesh): from 9 s (bands at 2 k-points) to 17 s (bands at 36 k-points) on 4 vCPUs (AMD EPYC), summing to 36 s.", "Our DFT code, HSE06 single point with band energies (8 atoms, 54 k-points, bands at 1 k-point): 26 s on 16 vCPUs (AMD EPYC).", "Our DFT code, r²SCAN DFPT Γ-point phonons, permittivity and Born charges with their ground state (8 atoms, 5×5×5 k-mesh, 7×7×7 k-mesh for the density and further k-points of its own for the field's response): 76 s on 16 vCPUs (AMD EPYC).", "pydefect, finite-size charge corrections, 16 runs: 2 s each on 4 vCPUs (AMD EPYC), summing to 32 s.", "Its runs, timed or not, include those on the perfect crystal, and any on an element, but not those behind its hull of competing phases."]}}